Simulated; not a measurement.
{"material": "Pm-3m Ti₃AlN(100) on Pnma Pt₂Ge₃(100)", "family": "joints between two conductors", "design": {"substrate": "Pt2Ge3", "film": "Ti3AlN", "fit": 1}, "method": "One abrupt interface between two stoichiometric slabs in vacuum, at 0 K, with the film strained to the substrate. Indices are on the axes of each space group's standard setting. Each crystal was relaxed beforehand in r²SCAN+rVV10 in VASP. The learned potential PET-MAD ranked its faces and endings, and with D3 chose the arrangement, and but for magnetic metals and some other magnets set the film's thinning and inner displacements and each slab's far face, which DFT holds as they are. r²SCAN+rVV10 in our DFT code (PAW, 480 eV, dipole correction) relaxed up to 6 Å on each side of the interface, and the same atoms of each slab alone, for up to three pairs of endings. The values are those of the pair with the highest work of separation less the cost of its two cuts, which is the potential's less what the bare slabs gain in DFT.", "check_against_measurements": {"summary": "The works were compared with published values for 30 pairs. The 6 pairs of solid elements, whose values rest on estimated surface energies, were 0.27 J/m² off (root mean square), but the 24 of a metal on a carbide, nitride or boride, mostly measured as liquid drops and then raised by 28% (the median by which the solid metals' calculated surface energies exceed their liquids' measured surface tensions), were 1.3 J/m² too high on average, and their differences hardly beat predicting none (1.15 against 1.26 J/m²). The work functions of 41 faces, nearly all of elements, were 0.31 eV off, and 0.11 eV too low on average. Works between other compounds, and the distance, are unchecked. About a fifth of the library was added after this comparison: most of its magnets, ordered alloys and semimetals, every crystal of over 24 atoms, and those with Pr, Nd or a noble gas.", "properties": {"work of separation": {"bar": "missed, with an error in a change of 1.18 J/m², against a bar of 0.45 and 1.44 for predicting no change", "least_change_taken_as_resolved": "1.45 J/m²"}, "contact potential": {"bar": "missed, with an error in a change of 0.41 eV, against a bar of 0.30 and 0.82 for predicting no change", "least_change_taken_as_resolved": "0.45 eV"}}}, "warnings": ["Nothing tests how far the two crystals would react in time, or whether this interface could be grown. Other faces, endings or oxygen contents can give very different values."], "caution": "Some of these results are doubtful; see the notes after them.", "substrate": {"formula": "Pt2Ge3", "space_group": "Pnma", "lattice_lengths_A": [16.372, 3.434, 6.205], "face": "(100)", "cells_in_the_ending": 1, "outer_planes_before_relaxing": "Pt, Ge at 1.0 Å, Ge at 1.6 Å, Pt at 2.6 Å", "on_the_relaxed_bare_face": "each element's outermost atom lies at a depth of 0.0 Å for Pt and 0.6 Å for Ge", "bare_work_function_eV": 4.72}, "film": {"formula": "Ti3AlN", "space_group": "Pm-3m", "lattice_lengths_A": [4.11, 4.11, 4.11], "face": "(100)", "cells_in_the_ending": 1, "outer_planes_before_relaxing": "TiAl, Ti₂N at 2.1 Å", "on_the_relaxed_bare_face": "each element's outermost atom lies at a depth of 0.0 Å for Ti, 0.1 Å for Al and 2.0 Å for N", "note": "The lattice lengths are the unstrained crystal's, and the bare levels the strained film's.", "bare_work_function_eV": 3.92}, "fit": "6 cells of Ti₃AlN(100) on 5 of Pt₂Ge₃(100), with [01-2] along [02-1], in 106.5 Å² and 190 atoms; the film is strained by +4.6% and +0.5% in the plane and −2.1% along its normal", "values": {"work_of_separation_J_per_m2": 3.64, "shortest_distance_across_A": 2.4, "contact_potential_eV": -0.8}, "standard_errors": {}, "definitions": {"work_of_separation_J_per_m2": "The energy to part the interface into two relaxed slabs, with the film still strained.", "shortest_distance_across_A": "The shortest distance between an atom of the substrate and one of the film.", "contact_potential_eV": "The film's work function less the substrate's, on the bare faces that join."}, "search": ["the learned potential PET-MAD, with D3's dispersion, relaxed 32 placings of 4 pairs of endings, and has a work of separation of 3.63 J/m² for this one", "Pt₂Ge₃ ends, before relaxing and in one cell of its face, in Pt, Ge at 1.0 Å, Ge at 1.6 Å, Pt at 2.6 Å", "Ti₃AlN ends, before relaxing and in one cell of its face, in TiAl, Ti₂N at 2.1 Å"], "other_endings": ["in the same DFT with Ti₃AlN ending in Ti₂N, TiAl at 2.1 Å, which ranks 0.73 J/m² behind: contact potential −0.88 eV and work of separation 2.94 J/m², with a bare work function of 3.84 eV for Ti₃AlN and N–Pt nearest across (its joined cell's furthest atom, of Pt, moved 1.27 Å; less sure, for a rearranged joined cell)", "in the same DFT with Pt₂Ge₃ ending in Ge, Ge at 0.7 Å, Pt₂ at 1.8 Å, Ge at 3.0 Å, which ranks 1.11 J/m² behind: contact potential −0.91 eV and work of separation 2.53 J/m², with a bare work function of 4.83 eV for Pt₂Ge₃ and Al–Ge nearest across (its joined cell's furthest atom, of Ge, moved 0.72 Å)"], "bonding": "shortest distance across 2.40 Å (Al–Pt, the film's atom first); contacts within 1.17 times their covalent radii and 0.7 Å of both atoms' shortest: Al–Pt 9.4 per nm² at 2.40–2.65 Å, Ti–Pt 9.4 per nm² at 2.49–2.68 Å, Al–Ge 2.8 per nm² at 2.53–2.67 Å, Ti–Ge 5.6 per nm² at 2.54–3.22 Å", "structure": {"cell_A": [[-6.868, 6.205, 0.0], [-10.302, -6.205, 0.0], [0.0, 0.0, 40.32]], "symbols": "Ge Ge Pt Pt Ge Ge Pt Ge Ge Pt Ge Ge Pt Pt Ge Ge Pt Ge Ge Pt Ge Ge Pt Pt Ge Ge Pt Ge Ge Pt Ge Ge Pt Pt Ge Ge Pt Ge Ge Pt Ge Ge Pt Pt Ge Ge Pt Ge Ge Pt Ge Ge Pt Pt Ge Ge Pt Ge Ge Pt Ge Ge Pt Pt Ge Ge Pt Ge Ge Pt Ge Ge Pt Pt Ge Ge Pt Ge Ge Pt Ge Ge Pt Pt Ge Ge Pt Ge Ge Pt Ge Ge Pt Pt Ge Ge Pt Ge Ge Pt Ti Ti N Ti Al Ti Ti N Ti Al Ti Ti N Ti Al Ti Ti N Ti Al Ti Ti N Ti Al Ti Ti N Ti Al Ti Ti N Ti Al Ti Ti N Ti Al Ti Ti N Ti Al Ti Ti N Ti Al Ti Ti N Ti Al Ti Ti N Ti Al Ti Ti N Ti Al Ti Ti N Ti Al Ti Ti N Ti Al Ti Ti N Ti Al Ti Ti N Ti Al Ti Ti N Ti Al", "substrate_atoms": 100, "positions_from_the_learned_potential_A": [[-11.16, 0.49, 6.71], [-6.01, -2.69, 7.37], [-12.87, 1.18, 8.46], [-4.29, -1.25, 8.59], [-11.16, 2.7, 9.65], [-6.0, -0.56, 10.35], [-12.88, 1.81, 11.34], [-6.01, -2.12, 12.32], [-11.16, 0.99, 12.93], [-4.29, -1.29, 13.93], [-11.16, 2.55, 14.88], [-6.01, -0.38, 15.56], [-12.88, 1.89, 16.61], [-4.34, -1.87, 16.83], [-11.14, 0.45, 17.97], [-6.01, -2.51, 18.59], [-13.11, 1.33, 19.4], [-5.81, -1.07, 20.69], [-11.2, 1.68, 20.92], [-10.67, 3.83, 22.19], [-7.72, 0.49, 6.71], [-9.44, 3.52, 7.37], [-9.44, 1.18, 8.46], [-7.72, 4.95, 8.59], [-7.72, 2.7, 9.65], [-2.57, -0.56, 10.35], [-9.44, 1.81, 11.34], [-9.44, 4.09, 12.32], [-7.73, 0.99, 12.93], [-7.73, 4.91, 13.93], [-7.73, 2.55, 14.88], [-2.58, -0.38, 15.56], [-9.44, 1.89, 16.61], [-7.66, 4.34, 16.85], [-7.67, 0.37, 17.85], [-9.41, 3.63, 18.46], [-9.23, 1.33, 19.48], [-2.85, -1.03, 20.3], [-7.74, 2.33, 21.26], [-8.02, 4.96, 22.08], [-4.29, 0.49, 6.71], [-6.01, 3.52, 7.37], [-6.0, 1.18, 8.46], [-14.59, -1.25, 8.59], [-4.29, 2.7, 9.65], [-16.31, -0.56, 10.35], [-6.01, 1.81, 11.34], [-6.01, 4.09, 12.32], [-4.29, 0.99, 12.93], [-14.59, -1.29, 13.93], [-4.29, 2.55, 14.88], [-16.31, -0.38, 15.56], [-6.01, 1.89, 16.61], [-14.65, -1.92, 16.83], [-4.36, 0.41, 17.92], [-6.0, 3.66, 18.63], [-6.09, 1.3, 19.63], [-5.9, 5.17, 20.68], [-4.25, 1.9, 21.23], [-14.23, -1.94, 22.2], [-0.85, 0.49, 6.71], [-12.87, -2.69, 7.37], [-2.57, 1.18, 8.46], [-11.16, -1.25, 8.59], [-11.16, -3.51, 9.65], [-12.87, -0.56, 10.35], [-2.58, 1.81, 11.34], [-12.88, -2.12, 12.32], [-11.16, -5.22, 12.93], [-11.16, -1.29, 13.93], [-11.16, -3.65, 14.88], [-12.88, -0.38, 15.56], [-2.58, 1.89, 16.61], [-11.1, -1.85, 16.85], [-0.81, 0.41, 17.93], [-12.85, -2.6, 18.47], [-2.59, 1.28, 19.46], [-13.06, -1.0, 20.26], [-11.11, -4.53, 21.22], [-11.65, -0.62, 22.22], [-14.59, 0.49, 6.71], [-9.44, -2.69, 7.37], [-9.44, -5.03, 8.46], [-7.72, -1.25, 8.59], [-7.72, -3.51, 9.65], [-9.44, -0.56, 10.35], [-9.44, -4.4, 11.34], [-9.44, -2.12, 12.32], [-14.59, 0.99, 12.93], [-7.73, -1.29, 13.93], [-7.73, -3.65, 14.88], [-9.44, -0.38, 15.56], [-9.44, -4.32, 16.61], [-7.76, -1.89, 16.89], [-14.64, 0.36, 17.75], [-9.47, -2.54, 18.66], [-9.3, -4.94, 19.53], [-9.54, -0.91, 20.68], [-7.64, -4.1, 21.23], [-7.72, -1.65, 22.22], [-2.57, 1.54, 33.29], [-8.01, 5.16, 33.29], [-3.14, -0.53, 33.61], [-3.14, -0.52, 31.47], [-10.87, -5.18, 31.48], [-2.57, 1.55, 29.46], [-8.01, 5.16, 29.46], [-3.15, -0.52, 29.48], [-3.17, -0.55, 27.46], [-10.88, -5.2, 27.5], [-2.55, 1.54, 25.57], [-8.04, 5.1, 25.51], [-3.16, -0.52, 25.4], [-3.27, -0.17, 23.42], [-10.88, -5.38, 23.67], [-6.58, 2.58, 33.29], [-5.15, -0.01, 33.29], [-7.15, 0.51, 33.61], [-7.15, 0.51, 31.47], [-4.57, 2.06, 31.48], [-6.58, 2.58, 29.46], [-5.15, -0.01, 29.46], [-7.15, 0.51, 29.48], [-7.16, 0.5, 27.46], [-4.56, 2.08, 27.48], [-6.58, 2.58, 25.56], [-5.15, 0.04, 25.53], [-7.14, 0.52, 25.41], [-7.0, 0.65, 23.37], [-4.58, 2.16, 23.71], [-10.59, 3.61, 33.29], [-9.15, 1.03, 33.29], [-11.16, 1.54, 33.61], [-11.16, 1.54, 31.47], [-8.58, 3.1, 31.48], [-10.58, 3.61, 29.46], [-9.16, 1.02, 29.46], [-11.16, 1.55, 29.48], [-11.17, 1.54, 27.5], [-8.6, 3.1, 27.49], [-10.66, 3.64, 25.46], [-9.13, 1.07, 25.52], [-11.16, 1.55, 25.52], [-11.12, 1.57, 23.56], [-8.6, 2.99, 23.6], [-7.72, -1.56, 33.29], [-13.16, 2.06, 33.29], [-8.29, -3.63, 33.61], [-8.3, -3.63, 31.47], [-5.72, -2.07, 31.48], [-7.72, -1.56, 29.46], [-13.16, 2.06, 29.46], [-8.3, -3.62, 29.48], [-8.26, -3.61, 27.49], [-5.73, -2.07, 27.47], [-7.71, -1.55, 25.46], [-13.19, 2.0, 25.52], [-8.31, -3.62, 25.49], [-8.61, -3.73, 23.53], [-5.74, -2.1, 23.59], [-11.73, -0.53, 33.29], [-10.3, -3.11, 33.29], [-12.3, -2.6, 33.61], [-12.3, -2.59, 31.47], [-9.72, -1.04, 31.48], [-11.73, -0.52, 29.46], [-10.3, -3.11, 29.46], [-12.3, -2.59, 29.48], [-12.32, -2.55, 27.45], [-9.72, -1.03, 27.47], [-11.69, -0.53, 25.42], [-10.31, -3.14, 25.6], [-12.28, -2.59, 25.37], [-12.08, -2.94, 23.39], [-9.67, -1.01, 23.59], [-15.74, 0.51, 33.29], [-14.3, -2.08, 33.29], [-6.0, 4.64, 33.61], [-6.01, 4.65, 31.47], [-13.73, -0.01, 31.48], [-15.73, 0.51, 29.46], [-14.31, -2.08, 29.46], [-6.01, 4.65, 29.48], [-5.98, 4.64, 27.49], [-13.71, -0.02, 27.48], [-15.76, 0.51, 25.57], [-14.27, -2.01, 25.43], [-6.0, 4.64, 25.51], [-6.01, 4.6, 23.54], [-13.83, 0.24, 23.43]], "relaxed_positions_A": [[-11.16, 0.49, 6.71], [-6.01, -2.69, 7.37], [-12.87, 1.18, 8.46], [-4.29, -1.25, 8.59], [-11.16, 2.7, 9.65], [-6.0, -0.56, 10.35], [-12.88, 1.81, 11.34], [-6.01, -2.12, 12.32], [-11.16, 0.99, 12.93], [-4.29, -1.29, 13.93], [-11.16, 2.55, 14.88], [-6.01, -0.38, 15.56], [-12.88, 1.89, 16.61], [-4.34, -1.87, 16.82], [-11.15, 0.44, 17.93], [-6.01, -2.52, 18.61], [-13.1, 1.31, 19.4], [-5.82, -1.03, 20.7], [-11.2, 1.66, 20.92], [-10.67, 3.76, 22.25], [-7.72, 0.49, 6.71], [-9.44, 3.52, 7.37], [-9.44, 1.18, 8.46], [-7.72, 4.95, 8.59], [-7.72, 2.7, 9.65], [-2.57, -0.56, 10.35], [-9.44, 1.81, 11.34], [-9.44, 4.09, 12.32], [-7.73, 0.99, 12.93], [-7.73, 4.91, 13.93], [-7.73, 2.55, 14.88], [-2.58, -0.38, 15.56], [-9.44, 1.89, 16.61], [-7.68, 4.33, 16.85], [-7.67, 0.37, 17.82], [-9.44, 3.64, 18.49], [-9.26, 1.31, 19.46], [-2.84, -1.02, 20.38], [-7.77, 2.21, 21.23], [-8.0, 4.95, 22.16], [-4.29, 0.49, 6.71], [-6.01, 3.52, 7.37], [-6.0, 1.18, 8.46], [-14.59, -1.25, 8.59], [-4.29, 2.7, 9.65], [-16.31, -0.56, 10.35], [-6.01, 1.81, 11.34], [-6.01, 4.09, 12.32], [-4.29, 0.99, 12.93], [-14.59, -1.29, 13.93], [-4.29, 2.55, 14.88], [-16.31, -0.38, 15.56], [-6.01, 1.89, 16.61], [-14.66, -1.92, 16.83], [-4.35, 0.4, 17.9], [-6.02, 3.65, 18.64], [-6.09, 1.29, 19.6], [-5.93, 5.18, 20.69], [-4.26, 1.85, 21.19], [-14.22, -2.0, 22.22], [-0.85, 0.49, 6.71], [-12.87, -2.69, 7.37], [-2.57, 1.18, 8.46], [-11.16, -1.25, 8.59], [-11.16, -3.51, 9.65], [-12.87, -0.56, 10.35], [-2.58, 1.81, 11.34], [-12.88, -2.12, 12.32], [-11.16, -5.22, 12.93], [-11.16, -1.29, 13.93], [-11.16, -3.65, 14.88], [-12.88, -0.38, 15.56], [-2.58, 1.89, 16.61], [-11.11, -1.87, 16.84], [-0.81, 0.39, 17.91], [-12.85, -2.61, 18.48], [-2.58, 1.27, 19.47], [-13.08, -1.0, 20.28], [-11.14, -4.35, 21.2], [-11.59, -0.69, 22.2], [-14.59, 0.49, 6.71], [-9.44, -2.69, 7.37], [-9.44, -5.03, 8.46], [-7.72, -1.25, 8.59], [-7.72, -3.51, 9.65], [-9.44, -0.56, 10.35], [-9.44, -4.4, 11.34], [-9.44, -2.12, 12.32], [-14.59, 0.99, 12.93], [-7.73, -1.29, 13.93], [-7.73, -3.65, 14.88], [-9.44, -0.38, 15.56], [-9.44, -4.32, 16.61], [-7.76, -1.91, 16.89], [-14.66, 0.35, 17.77], [-9.48, -2.55, 18.66], [-9.35, -4.95, 19.55], [-9.49, -0.88, 20.67], [-7.67, -4.1, 21.21], [-7.7, -1.66, 22.24], [-2.55, 1.51, 33.35], [-7.98, 5.13, 33.36], [-3.12, -0.56, 33.67], [-3.12, -0.55, 31.54], [-10.84, -5.21, 31.54], [-2.55, 1.51, 29.52], [-7.99, 5.13, 29.52], [-3.12, -0.55, 29.54], [-3.14, -0.57, 27.52], [-10.86, -5.22, 27.55], [-2.53, 1.51, 25.63], [-8.01, 5.1, 25.56], [-3.14, -0.55, 25.45], [-3.23, -0.23, 23.48], [-10.85, -5.36, 23.65], [-6.55, 2.54, 33.35], [-5.12, -0.04, 33.36], [-7.12, 0.47, 33.67], [-7.13, 0.48, 31.54], [-4.55, 2.03, 31.54], [-6.55, 2.55, 29.52], [-5.13, -0.04, 29.52], [-7.13, 0.48, 29.54], [-7.14, 0.47, 27.52], [-4.54, 2.04, 27.54], [-6.54, 2.55, 25.61], [-5.13, 0.03, 25.57], [-7.12, 0.48, 25.47], [-7.05, 0.6, 23.46], [-4.56, 2.12, 23.68], [-10.56, 3.58, 33.35], [-9.13, 1.0, 33.36], [-11.13, 1.51, 33.67], [-11.13, 1.51, 31.54], [-8.56, 3.07, 31.54], [-10.56, 3.58, 29.52], [-9.13, 0.99, 29.52], [-11.13, 1.52, 29.54], [-11.14, 1.51, 27.54], [-8.57, 3.07, 27.54], [-10.64, 3.61, 25.52], [-9.11, 1.04, 25.57], [-11.13, 1.51, 25.54], [-11.09, 1.49, 23.57], [-8.57, 2.98, 23.6], [-7.7, -1.59, 33.35], [-13.13, 2.03, 33.36], [-8.27, -3.66, 33.67], [-8.27, -3.66, 31.54], [-5.69, -2.1, 31.54], [-7.7, -1.59, 29.52], [-13.14, 2.03, 29.52], [-8.27, -3.65, 29.54], [-8.24, -3.65, 27.55], [-5.7, -2.1, 27.53], [-7.69, -1.59, 25.53], [-13.15, 1.96, 25.57], [-8.27, -3.66, 25.55], [-8.47, -3.77, 23.59], [-5.75, -2.15, 23.62], [-11.71, -0.56, 33.35], [-10.27, -3.14, 33.36], [-12.28, -2.63, 33.67], [-12.28, -2.62, 31.54], [-9.7, -1.07, 31.54], [-11.7, -0.55, 29.52], [-10.28, -3.14, 29.52], [-12.28, -2.62, 29.54], [-12.28, -2.61, 27.52], [-9.69, -1.07, 27.53], [-11.64, -0.58, 25.5], [-10.29, -3.19, 25.64], [-12.27, -2.62, 25.45], [-12.09, -2.92, 23.47], [-9.64, -1.07, 23.62], [-15.71, 0.48, 33.35], [-14.28, -2.11, 33.36], [-5.98, 4.61, 33.67], [-5.98, 4.62, 31.54], [-13.71, -0.04, 31.54], [-15.71, 0.48, 29.52], [-14.28, -2.11, 29.52], [-5.98, 4.62, 29.54], [-5.97, 4.61, 27.55], [-13.7, -0.05, 27.54], [-15.75, 0.47, 25.62], [-14.25, -2.07, 25.5], [-5.98, 4.61, 25.55], [-5.96, 4.61, 23.58], [-13.76, 0.16, 23.46]], "largest_force_eV_per_A": 0.061}, "notes_on_the_results": {"warnings": ["The joined cell has rearranged, moving an atom of Pt in Pt₂Ge₃ by 1.2 Å, and another search could end elsewhere."]}, "run_times": ["structure search with the learned potential PET-MAD and D3 (190 atoms): 301 s on 16 vCPUs (AMD EPYC).", "r²SCAN+rVV10 relaxation of a slab in our DFT code, 7 runs (90 to 190 atoms): 61 to 1,103 s each on 16 vCPUs (Intel Xeon).", "r²SCAN+rVV10 single point of a slab in our DFT code, 3 runs (190 atoms): 325 to 439 s each on 60 vCPUs (Intel Xeon).", "r²SCAN+rVV10 single point of a slab in our DFT code, 4 runs (90 to 100 atoms): 65 to 639 s each on 16 vCPUs (Intel Xeon)."]}